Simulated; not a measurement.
{"formula": "BaPdIn2Sn", "space_group": "I4mm", "property": "electric field gradients and quadrupole couplings", "method": {"name": "r²SCAN", "program": "dft", "known_error": "In our tests on 74 crystals, 83 quadrupole couplings of various elements lay typically 10% from the measured ones, and within 25% four times in five, though small ones can be far off."}, "notes": ["The gradients are for atoms at rest. Vzz is the tensor's principal value of largest size. A coupling is the size of eQVzz/h, for the isotope's tabulated quadrupole moment Q (Stone, IAEA, INDC(NDS)-0833, 2021).", "Spin–orbit coupling is left out, which can move the gradients at and beside In and Sn. In our tests it moved some heavy elements' by next to nothing, and Bi's in Bi₂Se₃ by over half."], "caution": "Some of these results are doubtful; see the notes after them.", "values": {"sites": {"Ba": {"Vzz_1e21_V_per_m2": 6.02, "asymmetry": 0.0, "isotope": "137Ba", "quadrupole_coupling_size_MHz": 34.3, "highest_NQR_line_MHz": 17.2}, "Pd": {"Vzz_1e21_V_per_m2": null}, "In": {"Vzz_1e21_V_per_m2": 10.7, "asymmetry": 0.07, "Vzz_axis": "at right angles to c", "isotope": "115In", "quadrupole_coupling_size_MHz": 199, "highest_NQR_line_MHz": 33.2}, "Sn": {"Vzz_1e21_V_per_m2": -1.29, "asymmetry": 0.0}}}, "structure": {"cell": {"a": 4.792, "c": 11.825}, "sites": [["Ba", "2a", 0, 0, 0], ["Pd", "2a", 0, 0, 0.366], ["In", "4b", 0, 0.5, 0.2578], ["Sn", "2a", 0, 0, 0.5929]], "relaxed_in": "r²SCAN", "starting_structure": "a calculated one from the Open Quantum Materials Database"}, "ground_state": {"method": "r²SCAN", "program": "dft", "energy_above_hull_meV_per_atom": 0, "magnetic_order": "none"}, "notes_on_the_results": {"notes": ["In 10²¹ V/m², Vzz comes out as −2.07 (asymmetry 0.00) at Pd. That isn't given as a value, since it's what is left of large parts that cancel, on which our codes have disagreed.", "By Löwdin's projections, In's p orbital along the axis of Vzz holds 0.56 electrons, and the two across it 0.69 each on average. These counts move charge from anions to cations, so they compare only between sites with like neighbours, and to about 0.03 electron. So small an imbalance says little about the gradient.", "At Ba and Sn, a coarser mesh of k-points may change the gradient by up to a quarter, or by 0.04 × 10²¹ V/m² where it is small."]}, "run_times": {"this_property": ["r²SCAN single point with electric field gradients, 2 runs (5 atoms): 22 s (1,600 k-points) and 36 s (3,087 k-points) on 4 vCPUs (AMD EPYC).", "r²SCAN single point (5 atoms, 864 k-points): 43 s on 4 vCPUs (AMD EPYC).", "Together these used 6.7 vCPU-minutes."]}}